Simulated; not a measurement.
{"formula": "BiNbO4", "space_group": "I4_1/a", "property": "electric field gradients and quadrupole couplings", "method": {"name": "r²SCAN", "program": "dft", "known_error": "In our tests on 74 crystals, 83 quadrupole couplings of various elements lay typically 10% from the measured ones, and within 25% four times in five, though small ones can be far off."}, "notes": ["The gradients are for atoms at rest. Vzz is the tensor's principal value of largest size. A coupling is the size of eQVzz/h, for the isotope's tabulated quadrupole moment Q (Stone, IAEA, INDC(NDS)-0833, 2021, and for Bi arXiv:2503.19488). The gradients are calculated with harder PAW data than usual, which can change the gradients at elements other than Bi by about a tenth.", "Spin–orbit coupling is left out, which can move the gradients at and beside Bi. In our tests it moved some heavy elements' by next to nothing, and Bi's in Bi₂Se₃ by over half.", "The remaining notes are on the crystal's structure and ground state.", "With spin–orbit coupling a gap in r²SCAN is usually too narrow, so it needn't be nearer the real one than the gap without."], "caution": "The crystal's structure or ground state is in some doubt; see the notes after the results.", "structure": {"origin_choice": 2, "cell": {"a": 5.322, "c": 11.342}, "sites": [["Bi", "4a", 0, 0.25, 0.125], ["Nb", "4b", 0, 0.25, 0.625], ["O", "16f", 0.1703, 0.0058, 0.7129]], "relaxed_in": "r²SCAN", "starting_structure": "a calculated one from the Open Quantum Materials Database"}, "values": {"sites": {"Bi": {"Vzz_1e21_V_per_m2": -0.35, "asymmetry": 0.0, "Vzz_axis": "along c", "isotope": "209Bi", "quadrupole_coupling_size_MHz": 3.55, "highest_NQR_line_MHz": 0.592}, "Nb": {"Vzz_1e21_V_per_m2": 7.92, "asymmetry": 0.0, "isotope": "93Nb", "quadrupole_coupling_size_MHz": 61.2, "highest_NQR_line_MHz": 10.2}, "O": {"Vzz_1e21_V_per_m2": -2.69, "asymmetry": 0.25, "isotope": "17O", "quadrupole_coupling_size_MHz": 1.67, "highest_NQR_line_MHz": 0.494}}}, "ground_state": {"method": "r²SCAN", "program": "dft", "energy_above_hull_meV_per_atom": 25, "magnetic_order": "none"}, "notes_on_the_results": {"notes": ["By Löwdin's projections, Bi's p orbital along the axis of Vzz holds 0.50 electrons, and the two across it 0.49 each on average. These counts move charge from anions to cations, so they compare only between sites with like neighbours, and to about 0.03 electron. In our tests an imbalance of under 0.2 electron followed the gradient poorly.", "The remaining notes are on the crystal's structure and ground state.", "The crystal lies 25 meV per atom above another structure of this formula, a measured one (COD 1532718) in space group Pnna.", "Without spin–orbit coupling, a wide gap in r²SCAN of an oxide of Bi is typically within about 10% of the measured edge of absorption."]}, "run_times": {"this_property": ["r²SCAN single point with electric field gradients (12 atoms, 245 k-points, 800 eV cutoff): 14 s on 4 vCPUs (AMD EPYC).", "r²SCAN single point (12 atoms, 245 k-points): 11 s on 4 vCPUs (AMD EPYC).", "Together these used 1.7 vCPU-minutes."]}}